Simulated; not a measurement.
{"formula": "CaLaAg2", "space_group": "Fm-3m", "property": "orbital make-up of the electronic states", "method": {"name": "r²SCAN, with Löwdin's projections of the states", "program": "our DFT code", "known_error": "In our tests on 61 crystals, our DFT code and VASP agreed within 0.05 eV on a centre and 1 point on a share nine times in ten, but another choice of orbitals often changes a share by 10 to 60% of itself, and typically moves a centre by 0.1 eV, or by 0.3 for an early metal's d and 0.7 for a metal's p."}, "notes": ["Our DFT code projects the states on free atoms' orbitals, made orthogonal by Löwdin's method, and our own script averages over energy, so counts and shares are approximate.", "A shell's centre is the mean energy of the middle 80% of its filled states, over all its element's atoms, and its marks are the means around their 10% and 90% points. Its count includes its share of the bonds, so a formally empty shell has one too.", "Energies are from the Fermi level, and states are counted down to −12 eV, or −17 for La 5d. A shell may have gaps between its marks, so its centre is a mean and needn't be a level. Weight in a distant band can pull a mark far out, and the centre too.", "Densities of states are of both spins, and are converged to about 5%, except beside narrow peaks and in dips. Those at the Fermi level are averaged over about 0.1 eV, so beside a steep edge they take in its tail.", "The rest of the states lies in shells that aren't named, such as most elements' outer s, or in no orbital, as between the atoms. Most metals' empty p shells aren't projected on, so their neighbours' counts and shares take in part of that weight.", "The empty d shell of Ca is projected on for the shares, and not for the counts.", "The d shells of Ca and La are wide enough to take in part of the neighbours' states, so their weight in the filled states and at the Fermi level can be too high.", "The f shell of La is empty in the free atom, so its count is mixed in from other states, and its weight in the filled states and at the Fermi level depends much on the projection."], "values": {"filled_shells": {"La 5d": {"electrons_per_atom": 2.7, "centre_eV": -1.61, "lower_mark_eV": -4.9, "upper_mark_eV": -0.2}, "La 4f": {"electrons_per_atom": 0.1, "centre_eV": -1.93, "lower_mark_eV": -5.2, "upper_mark_eV": -0.1}, "Ag 4d": {"electrons_per_atom": 9.8, "centre_eV": -5.05, "lower_mark_eV": -5.3, "upper_mark_eV": -4.7}}, "states_at_the_fermi_level_per_eV_per_atom": 0.79, "mean_states_per_eV_per_atom_in_ranges_from_the_fermi_level": {"−1.5 to 0 eV": 0.48, "−0.3 to 0 eV": 0.6, "0 to 0.3 eV": 0.85, "0 to 1.5 eV": 0.88}, "shares_at_the_fermi_level_percent": {"La 5d": 43, "Ca 3d": 15, "La 4f": 5, "Ag 4d": 3, "the rest": 33}, "states_at_the_fermi_level_per_eV_per_atom_of_its_element": {"Ca 3d": 0.49, "La 5d": 1.36, "La 4f": 0.16, "Ag 4d": 0.051}}, "structure": {"cell": {"a": 7.497}, "sites": [["Ca", "4a", 0, 0, 0], ["La", "4b", 0.5, 0.5, 0.5], ["Ag", "8c", 0.25, 0.25, 0.25]], "relaxed_in": "r²SCAN", "starting_structure": "a calculated one from the Materials Project"}, "ground_state": {"method": "r²SCAN", "program": "our DFT code", "energy_above_hull_meV_per_atom": 0, "magnetic_order": "none"}, "notes_on_the_results": {"notes": ["Within 1.5 eV of the Fermi level the density of states, per eV and atom and averaged over about 0.1 eV, is highest (1.63) at +1.20 eV. Within 1.5 eV of the Fermi level it is lowest (0.16) at the lower end of that range."]}, "run_times": {"this_property": ["Our DFT code, r²SCAN single point with density of states, 2 runs (4 atoms, 8×8×8 k-mesh, 15×15×15 k-mesh for the density of states): 12 to 13 s each on 4 vCPUs (AMD EPYC).", "Of these, the runs added for the analysis of the shells (methods run: r²SCAN) used 48 vCPU-seconds.", "Of these, the runs added for the analysis of the Fermi level (methods run: r²SCAN) used 52 vCPU-seconds.", "A calculation may also rest on runs that weren't added for it."]}}